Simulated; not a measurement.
{"formula": "HgZnTe2", "space_group": "P-4m2", "property": "self-trapping of a carrier as a small polaron", "of": {"carrier": "electron"}, "method": {"name": "r²SCAN+rVV10 supercell at one k-point, searched from several distortions in PBEsol, with the carrier's self-interaction avoided by taking its energy from an orbital of the distorted, neutral cell and its forces from a run with a twentieth of it", "program": "VASP 6.6.1, with our DFT code for the permittivities", "known_error": "In 34 cases in oxides and halides, of which only three were free holes, it agreed with measurement on whether a carrier traps itself."}, "notes": ["A starting distortion around a single atom was calculated for Hg and Zn, and for no other element.", "The values leave out spin–orbit coupling.", "The remaining notes are on the crystal's structure and ground state.", "The ground state's two gaps alone don't show whether spin–orbit coupling has inverted the bands.", "Without spin–orbit coupling, a narrow gap in r²SCAN+rVV10 of a compound of Sb, Te, Hg or Tl can be too wide as well as too narrow.", "With spin–orbit coupling a gap in r²SCAN+rVV10 is usually too narrow, unless the bands are inverted, so it needn't be nearer the real one than the gap without."], "values": {"trapping_energy_eV": 0.0}, "structure": {"cell": {"a": 4.439, "c": 6.341}, "sites": [["Hg", "1a", 0, 0, 0], ["Zn", "1c", 0.5, 0.5, 0.5], ["Te", "2g", 0, 0.5, 0.2717]], "relaxed_in": "r²SCAN+rVV10", "starting_structure": "a calculated one from the Materials Project"}, "ground_state": {"method": "r²SCAN+rVV10", "program": "our DFT code", "energy_above_hull_meV_per_atom": 11, "magnetic_order": "none"}, "notes_on_the_results": {"notes": ["The supercell has 48 atoms, and its images lie 11.8 Å apart. In that cell, at one mean-value k-point, away from Γ, VASP relaxed two starting distortions with PBEsol, in which none bound the electron, and then the likeliest of them with r²SCAN+rVV10. In r²SCAN+rVV10, at that k-point, the undistorted cell's lowest empty orbital is 45% on Te, 44% on Hg and 11% on Zn, counting only what lies within spheres about the atoms, which would miss much of it if it is s-like.", "No self-trapped electron was found. From the likeliest starting structure it spread too far to count as localised in both functionals, even when the forces that it exerts on the atoms were artificially increased. So the trapping energy is given as 0. A large polaron, wider than the cell, isn't ruled out.", "The remaining notes are on the crystal's structure and ground state.", "Another structure of this formula, one built by analogy in space group I-42d, lies 8 meV per atom below the crystal."]}, "run_times": {"this_property": ["Our DFT code, r²SCAN single point, 2 runs (4 atoms): 7 s (72 k-points) and 8 s (294 k-points) on 4 vCPUs (AMD EPYC).", "Our DFT code, r²SCAN single point with band energies, 2 runs (4 atoms, 245 k-points): 7 s (bands at 3 k-points) and 15 s (bands at 100 k-points) on 4 vCPUs (AMD EPYC).", "Our DFT code, r²SCAN DFPT Γ-point phonons, permittivity and Born charges with their ground state (4 atoms, 294 k-points, further k-points of its own for the field's response): 88 s on 16 vCPUs (Intel Xeon).", "pydefect, finite-size charge corrections: 4 s on 4 vCPUs (Intel Xeon)."]}}